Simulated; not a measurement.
{"property": "adsorption energy", "adsorbate": "hexyne", "adsorbate_name": "3-hexyne", "adsorbate_formula": "C6H10", "surface": "bare θ-TaN(0001), ending in Ta", "definition": "The energy of the slab with one adsorbate, less those of the relaxed clean slab and the free adsorbate, so that a negative one means binding. It has no zero-point, thermal or spin–orbit term.", "method": "Plane-wave PAW DFT, with a dipole correction and Gaussian smearing of 0.2 eV, extrapolated to none. r²SCAN+rVV10 relaxed the slabs at a cutoff of 570 eV with a shifted 2×2 mesh, and their energies are single points with a shifted 3×3 mesh. rev-vdW-DF2 and vdW-DF2 each relaxed the lowest structure and its references again, with no search of its own (so a looser form may be lower in it) and with the slab scaled to its own lattice, at 510 eV (570 for vdW-DF2). The free adsorbate is in a box, at Γ with 0.01 eV of smearing, relaxed from a conformer that the learned potential OrbMol chose. The DFT code's cutoffs are the middle of a smooth edge, and its single points have its search for lower electronic states. The slab's runs have no spin.", "slab": "The slab was cut from the bulk crystal, with 7 atomic layers, and Ta outermost on both sides. The lowest 3 are held at the bulk's places. Its cell has 48 Ta and 36 N, and one adsorbate on one side, which is 1.12 per nm².", "search": "The learned potential PET-MAD with D3 and another learned potential proposed poses from 240 starts and 48 further moves. DFT took a few steps in 10 trials, and went on to relax 2. The search was for the whole molecule, and didn't look for its reactions, whose products may lie much lower. Starts were put in contact, so a barrier may lie between the gas and a structure here.", "known_errors": "Against 5 measured energies of small molecules on RuO₂, IrO₂ and TiN, r²SCAN+rVV10 failed our check. It missed them by 0.47 eV on average (41% of their mean), mostly binding too strongly. The other methods' errors in the energies were 31% in rev-vdW-DF2, 17% in vdW-DF2 and 36% in RPBE. Against the RPA on its own structures, on Cu, Ru, Mo and TiN, r²SCAN+rVV10 bound molecules more strongly by 0.42 eV on average (44%, in 38 cases), and atoms and radicals by 0.45 eV (12%, in 17). rev-vdW-DF2 did so by 21% and 13%. In 70 random cases, two searches that were at least as thorough as this one differed by over 0.05 eV in five (by up to 1.2 eV, or about 50%), and in a sixth only one of them found a minimum with the molecule whole. So a lower structure is missed in a few per cent or more. In 25 cases, 1.3 to 2 times the area moved the energy by 0.02 eV on average (1%), and 0.19 at most. On ten metallic faces two more held layers moved CO's and O's energies by 0.06 eV on average (2%), and by 0.13 at most.", "notes": ["θ-TaN has the structure of WC, and isn't the usual hexagonal phase, ε. Barrier films are mostly cubic or amorphous.", "The energies here count from a higher, metastable form."], "adsorption_energy_eV": {"r²SCAN+rVV10": -5.88, "rev-vdW-DF2": -5.33, "vdW-DF2": -3.87}, "agreement": "The 3 functionals agree on the sign. They span 2.01 eV, or 34% of r²SCAN+rVV10's value.", "log10_of_the_desorption_rate_per_s": {"about": "Only an estimate, which takes the binding energy for the barrier. Its prefactor of 1e16 per second is assumed, and could be off by two or three powers of ten. Each 0.1 eV of error in the energy is about another, and r²SCAN+rVV10 mostly binds too strongly, so the true rate is probably higher, and may lie outside the range. A reaction may come first.", "150 °C": {"r²SCAN+rVV10": -54, "range_over_the_functionals": [-54, -30]}, "300 °C": {"r²SCAN+rVV10": -36, "range_over_the_functionals": [-36, -18]}}, "in_r²SCAN+rVV10": {"geometry": {"about": "A bond here is a distance within 0.4 Å of the sum of two covalent radii, or 0.3 Å with H.", "binding": "2 of its C are each bonded to 3 Ta of the surface; 2 of its H are each bonded to 1 Ta of the surface.", "bonds_to_the_surface": {"adsorbate C (which had bonds to 2 C) to surface Ta (which had 3 N among its neighbours)": {"ang": [2.25, 2.25, 2.26, 2.28, 2.28, 2.28], "bond_index_ICOBI": [0.55, 0.43, 0.42, 0.49, 0.37, 0.37]}, "adsorbate H (which had bonds to 1 C) to surface Ta (which had 3 N among its neighbours)": {"ang": [2.25, 2.25], "bond_index_ICOBI": [0.07, 0.08]}}, "height_of_its_lowest_C_over_the_outermost_Ta_ang": 1.48, "its_most_changed_bonds_free_and_adsorbed_ang": {"C–C": [[1.205, 1.432], [1.453, 1.513], [1.453, 1.506], [1.532, 1.522]], "C–H": [[1.095, 1.134], [1.095, 1.128], [1.09, 1.094], [1.09, 1.093]]}, "largest_move_in_the_slab_but_for_H_ang": {"Ta": 0.09}, "shortest_distance_to_its_periodic_images_ang": 4.69}, "parts_of_the_energy_eV": {"straining_the_slab": 0.21, "straining_the_adsorbate": 3.44, "between_its_periodic_images_without_the_slab": 0.01, "joining_the_two_in_those_shapes": -9.54}, "rVV10's_term_within_the_whole_eV": -0.67, "bader_charges_e": {"net_on_the_adsorbate's_atoms": -1.56, "at_its_closest_bonds_before_and_after": {"adsorbate C (which had bonds to 2 C)": [-0.21, -0.83], "adsorbate H (which had bonds to 1 C)": [0.01, -0.07], "surface Ta (which had 3 N among its neighbours)": [0.79, 1.11]}}, "dipole_of_the_free_adsorbate_debye": 0.13, "work_function_clean_and_covered_eV": [5.23, 4.04], "d_band_centre_of_the_clean_site_from_the_fermi_level_eV": {"Ta": 1.42}, "other_relaxed_structures": [{"binding": "2 of its C are each bonded to 3 Ta of the surface; 2 of its H are each bonded to 1 Ta of the surface.", "closest_bonds": ["adsorbate C (which had bonds to 2 C) to surface Ta (which had 3 N among its neighbours), 2.25 Å", "adsorbate C (which had bonds to 2 C) to surface Ta (which had 3 N among its neighbours), 2.25 Å"], "energy_from_the_same_zero_eV": -5.77}], "structure": {"about": "In Å, from the slab's nearest atom, with z along the outward normal.", "cell_ang": [[10.15, 0.0, 0.0], [-5.075, 8.79, 0.0], [0.0, 0.0, 33.0]], "adsorbate": ["C 1.50 0.23 3.53", "C 0.41 0.73 2.60", "C 0.89 1.54 1.42", "C 1.61 2.78 1.44", "C 2.08 3.61 2.61", "C 0.98 4.13 3.52", "H 2.27 -0.31 2.96", "H 1.10 -0.44 4.29", "H 1.99 1.06 4.03", "H -0.37 1.28 3.14", "H -0.15 -0.18 2.23", "H 2.85 3.06 3.16", "H 2.64 4.51 2.23", "H 0.22 4.67 2.94", "H 1.38 4.80 4.28", "H 0.47 3.30 4.03"], "nearest_atoms_of_the_slab": ["Ta 0.00 0.00 0.00", "Ta 2.47 4.28 -0.01", "Ta -0.09 2.91 -0.08", "Ta 2.57 1.38 -0.08", "N 0.81 1.41 -1.52", "Ta -0.06 5.84 -0.08", "Ta 2.51 -1.54 -0.08", "N 0.83 4.34 -1.53", "N 3.35 2.89 -1.53", "Ta 5.04 5.81 -0.06", "Ta 2.51 7.27 -0.06", "Ta -2.59 1.40 -0.08", "Ta 5.09 2.86 -0.08"]}}, "as_the_other_functionals_relaxed_it": {"rev-vdW-DF2": {"lattice_longer_by_percent": 0.3, "bond_from_its_C_to_Ta_ang": 2.26}, "vdW-DF2": {"lattice_longer_by_percent": 2.7, "binding": "2 of its C are each bonded to 3 Ta of the surface.", "bond_from_its_C_to_Ta_ang": 2.32}}, "orbital_levels_from_the_vacuum_eV": {"about": "An empty level within 1.2 eV of the vacuum is left out.", "r²SCAN+rVV10": {"free_adsorbate": {"highest_filled": -6.05}}}, "runs_below": "They are those on the slab with its adsorbate, and any that ran out of memory. The references' had like inputs, and are left out with their warnings. The first steps were stopped after six on purpose, which the DFT code can call a failure.", "run_times": ["run in the DFT code that needed more memory, 3 runs: 30 to 1,112 s each on 8 vCPUs (AMD EPYC).", "relaxations with a learned potential, and not DFT (100 atoms): 41 s on one shared H100.", "search for poses with the learned potential PET-MAD-S 1.6.0 and D3 (100 atoms): 993 s on 16 vCPUs (AMD EPYC).", "r²SCAN+rVV10 first steps from several poses in the DFT code, 3 runs (100 atoms): 611 to 5,860 s each on 8 vCPUs (AMD EPYC, Intel Xeon).", "r²SCAN+rVV10 relaxation (100 atoms): 661 s on 8 vCPUs (Intel Xeon).", "r²SCAN+rVV10 single point (100 atoms): 1,135 s on 16 vCPUs (AMD EPYC).", "r²SCAN+rVV10 single point (100 atoms): 1,947 s on 8 vCPUs (Intel Xeon).", "rev-vdW-DF2 relaxation (100 atoms): 684 s on 8 vCPUs (Intel Xeon).", "rev-vdW-DF2 single point (100 atoms): 575 s on 8 vCPUs (Intel Xeon).", "vdW-DF2 relaxation (100 atoms): 676 s on 8 vCPUs (AMD EPYC).", "vdW-DF2 single point (100 atoms): 631 s on 8 vCPUs (Intel Xeon)."]}